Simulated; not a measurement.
{"series": "surface segregation, as the cover changes (dopant: Pb; crystal: Si; face: (001)-2×1; strain: strained by +1.5% in its plane)", "what_changes": "the cover", "about": "These values are gathered from the members' own records, and the series may have further members that aren't given here. A pair of members is compared in the methods that have both. The methods disagree on it if two put it in opposite orders, each by more than any stated margin, and it's otherwise too close to tell if one is within that margin. Signs are counted likewise. A percentage is null where the mean size is within the margin. Agreement between methods doesn't show that they're right.", "quantities": [{"quantity": "the segregation energy from a deep layer to the lowest site in the outermost layer of the atoms that it replaces, with any cover left in place, in eV", "methods_and_checks": ["Plane-wave PAW DFT on slabs in the DFT code, with no zero-point terms. The structures were relaxed with r²SCAN+rVV10, and any other method is a single point on those. This sort of step missed our check against measurements. Against 6 measured segregation enthalpies on Si(001) and Ge(001), r²SCAN+rVV10 was off by 0.29 eV on average (53% of their mean size), and too low in 4. On the same structures the error was 0.30 eV (53%) in HSE06-D3(BJ), 0.26 eV (47%) in rev-vdW-DF2, 0.28 eV (51%) in RPBE. Of 9 differences over 0.3 eV between those cases, r²SCAN+rVV10 had the right sign in 8, and was off by 0.39 eV (72%) on average. The references are all one laboratory's, from growth that may not have reached equilibrium, and no compound was checked. RPBE has no dispersion term, so can put a state that dispersion binds, as it does a large adsorbed molecule, far too high. The methods' agreement is therefore also counted without it. "], "members": [{"member": "H", "r²SCAN+rVV10": -0.06, "HSE06-D3(BJ)": 0.01, "rev-vdW-DF2": -0.12, "RPBE": -0.13, "ωB97M-V": 0.01}, {"member": "none", "r²SCAN+rVV10": -1.66, "HSE06-D3(BJ)": -1.54, "rev-vdW-DF2": -1.73, "RPBE": -1.82}], "agreement": {"margin": 0.03, "all methods but RPBE": {"on_each_member's_sign": {"agree": 1, "disagree": 0, "too_close_to_tell": 1}, "on_each_pair's_order": {"agree": 1, "disagree": 0}}, "all methods": {"on_each_member's_sign": {"agree": 1, "disagree": 0, "too_close_to_tell": 1}, "on_each_pair's_order": {"agree": 1, "disagree": 0}}, "HSE06-D3(BJ) against r²SCAN+rVV10": {"on_each_member's_sign": {"agree": 1, "disagree": 0, "too_close_to_tell": 1}, "on_each_pair's_order": {"agree": 1, "disagree": 0}, "mean_difference": 0.095, "mean_absolute_difference_as_percent_of_the_mean_size": 11.0, "mean_absolute_difference_in_changes_between_members_as_percent_of_their_mean_size": 3.1}, "rev-vdW-DF2 against r²SCAN+rVV10": {"on_each_member's_sign": {"agree": 2, "disagree": 0}, "on_each_pair's_order": {"agree": 1, "disagree": 0}, "mean_difference": -0.065, "mean_absolute_difference_as_percent_of_the_mean_size": 7.6, "mean_absolute_difference_in_changes_between_members_as_percent_of_their_mean_size": 0.6}, "RPBE against r²SCAN+rVV10": {"on_each_member's_sign": {"agree": 2, "disagree": 0}, "on_each_pair's_order": {"agree": 1, "disagree": 0}, "mean_difference": -0.115, "mean_absolute_difference_as_percent_of_the_mean_size": 13.4, "mean_absolute_difference_in_changes_between_members_as_percent_of_their_mean_size": 5.6}}}, {"quantity": "the segregation energy from a deep layer to the lowest site in the second outermost layer of the atoms that it replaces, with any cover left in place, in eV", "methods_and_checks": ["Plane-wave PAW DFT on slabs in the DFT code, with no zero-point terms. The structures were relaxed with r²SCAN+rVV10, and any other method is a single point on those. This sort of step missed our check against measurements. Against 6 measured segregation enthalpies on Si(001) and Ge(001), r²SCAN+rVV10 was off by 0.29 eV on average (53% of their mean size), and too low in 4. On the same structures the error was 0.30 eV (53%) in HSE06-D3(BJ), 0.26 eV (47%) in rev-vdW-DF2, 0.28 eV (51%) in RPBE. Of 9 differences over 0.3 eV between those cases, r²SCAN+rVV10 had the right sign in 8, and was off by 0.39 eV (72%) on average. The references are all one laboratory's, from growth that may not have reached equilibrium, and no compound was checked. RPBE has no dispersion term, so can put a state that dispersion binds, as it does a large adsorbed molecule, far too high. The methods' agreement is therefore also counted without it. "], "members": [{"member": "H", "r²SCAN+rVV10": -0.27, "HSE06-D3(BJ)": -0.21, "rev-vdW-DF2": -0.29, "RPBE": -0.27, "ωB97M-V": -0.24}, {"member": "none", "r²SCAN+rVV10": -0.46, "HSE06-D3(BJ)": -0.38, "rev-vdW-DF2": -0.54, "RPBE": -0.55}], "agreement": {"margin": 0.03, "all methods but RPBE": {"on_each_member's_sign": {"agree": 2, "disagree": 0}, "on_each_pair's_order": {"agree": 1, "disagree": 0}}, "all methods": {"on_each_member's_sign": {"agree": 2, "disagree": 0}, "on_each_pair's_order": {"agree": 1, "disagree": 0}}, "HSE06-D3(BJ) against r²SCAN+rVV10": {"on_each_member's_sign": {"agree": 2, "disagree": 0}, "on_each_pair's_order": {"agree": 1, "disagree": 0}, "mean_difference": 0.07, "mean_absolute_difference_as_percent_of_the_mean_size": 19.2, "mean_absolute_difference_in_changes_between_members_as_percent_of_their_mean_size": 10.5}, "rev-vdW-DF2 against r²SCAN+rVV10": {"on_each_member's_sign": {"agree": 2, "disagree": 0}, "on_each_pair's_order": {"agree": 1, "disagree": 0}, "mean_difference": -0.05, "mean_absolute_difference_as_percent_of_the_mean_size": 13.7, "mean_absolute_difference_in_changes_between_members_as_percent_of_their_mean_size": 31.6}, "RPBE against r²SCAN+rVV10": {"on_each_member's_sign": {"agree": 2, "disagree": 0}, "on_each_pair's_order": {"agree": 1, "disagree": 0}, "mean_difference": -0.045, "mean_absolute_difference_as_percent_of_the_mean_size": 12.3, "mean_absolute_difference_in_changes_between_members_as_percent_of_their_mean_size": 47.4}}}]}